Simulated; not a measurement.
{"formula": "HfAgAuIn", "space_group": "F-43m", "property": "plasma frequency and Fermi velocity", "method": {"name": "r²SCAN", "program": "The DFT code and BoltzTraP2 26.3.1", "known_error": "In our tests on 28 metals, its plasma frequencies missed the measured ones by 13% in the median and were mostly too high, most of all in the magnets Fe and FeSn, at 1.7 and 2.6 times the measured."}, "notes": ["BoltzTraP2 interpolated the bands from 104 irreducible k-points. The sums over the Fermi surface are at 300 K, without spin–orbit coupling. The plasma frequency is Drude's, unscreened. All electrons are taken to have one mean free path λ, which isn't calculated. Correlations that make electrons heavier are left out."], "structure": {"cell": {"a": 6.725}, "sites": [["Hf", "4a", 0, 0, 0], ["Ag", "4c", 0.25, 0.25, 0.25], ["Au", "4d", 0.75, 0.75, 0.75], ["In", "4b", 0.5, 0.5, 0.5]], "relaxed_in": "r²SCAN", "starting_structure": "a calculated one from the Alexandria database"}, "values": {"plasma_frequency_eV": 5.31, "rms_fermi_velocity_1e5_m_per_s": 8.22, "resistivity_times_mean_free_path_1e-16_ohm_m2": 14.4}, "ground_state": {"method": "r²SCAN", "program": "dft", "energy_above_hull_meV_per_atom": 130, "magnetic_order": "none"}, "notes_on_the_results": {"notes": ["On their own k-mesh, these sums have 0.30 states per eV and atom at the Fermi level."]}, "run_times": {"this_property": ["r²SCAN single point with band energies, 3 runs (4 atoms, 8×8×8 k-mesh): from 4 s (bands at 45 k-points) to 39 s (bands at 320 k-points) on 4 vCPUs, summing to 48 s.", "BoltzTraP2, band interpolation and Boltzmann transport, 2 runs (4 atoms, 2 bands): 7 s (45 irreducible k-points) and 7 s (104 irreducible k-points) on 4 vCPUs (Intel Xeon).", "Together these used 4.1 vCPU-minutes."]}}